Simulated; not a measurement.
{"formula": "BeCdSn2As4", "space_group": "I-4", "property": "relaxed structure and formation energy", "method": {"name": "r²SCAN+rVV10", "program": "dft", "known_error": "On compounds with a large volume per atom in our tests, it missed measured formation enthalpies by 0.06 eV per atom and volumes by 1.7% on average. Its competing phases and elements may have used any of our builds. Put on one zero, their energies agreed within 0.13 meV per atom in nine of ten, but about one magnetic run in fifty ended in another state."}, "notes": ["A learned potential took the relaxation's first steps, and DFT finished it. No distortion of lower symmetry was looked for, except any that an order of spins or orbitals brings, so the crystal may be unstable against one.", "The values with spin–orbit coupling rest on a further run, with no atom moved. All the others leave it out.", "The hull is built from a list of measured and predicted phases of these elements, in the same method. Most of those were relaxed by a learned potential and then loosely by DFT, which in a few left the potential's cell as it was.", "A label such as Sn1 counts that element's sites, in the structure's order.", "Our list of phases has no other structure of this formula, so none was compared.", "With spin–orbit coupling a gap in r²SCAN+rVV10 is usually too narrow, so it needn't be nearer the real one than the gap without."], "caution": "Some of these results are doubtful; see the notes after them.", "structure": {"cell": {"a": 5.817, "c": 11.733}, "sites": [["Be", "2a", 0, 0, 0], ["Cd", "2c", 0, 0.5, 0.25], ["Sn", "2b", 0, 0, 0.5], ["Sn", "2d", 0, 0.5, 0.75], ["As", "8g", 0.2238, 0.2248, 0.8854]], "relaxed_in": "r²SCAN+rVV10", "before_relaxation": {"source": "a calculated one from the Open Quantum Materials Database", "space_group": "I-4", "cell": {"a": 5.895, "c": 11.884}, "sites": [["Be", "2a", 0, 0, 0], ["Cd", "2c", 0, 0.5, 0.25], ["Sn", "2b", 0, 0, 0.5], ["Sn", "2d", 0, 0.5, 0.75], ["As", "8g", 0.2224, 0.2227, 0.8859]]}}, "values": {"formation_energy_eV_per_atom": -0.196, "energy_above_hull_meV_per_atom": 22, "cohesive_energy_eV_per_atom": 3.25, "band_gap_eV": 0.49, "gap_is_direct": true, "least_direct_gap_eV": 0.49, "density_g_per_cm3": 5.51, "volume_Å3_per_atom": 24.81, "magnetic_order": "none", "formation_energy_with_spin_orbit_eV_per_atom": -0.195, "band_gap_with_spin_orbit_eV": 0.39, "least_direct_gap_with_spin_orbit_eV": 0.39, "dimensions_of_bonding": 3, "is_polar": false, "nearest_neighbours_Å": {"Be–As": 2.28, "Sn–As": 2.6, "Cd–As": 2.61}, "neighbours": {"Be": "4 As at 2.28 Å [BeAs₄ tetrahedron]", "Cd": "4 As at 2.61 Å [CdAs₄ tetrahedron, angles 105 to 112°]", "Sn1": "4 As at 2.64 Å [SnAs₄ tetrahedron, angles 105 to 119°]", "Sn2": "4 As at 2.60 Å [SnAs₄ tetrahedron, angles 105 to 112°]", "As": "1 Be at 2.28 Å, 2 Sn at 2.60 and 2.64 Å and 1 Cd at 2.61 Å"}, "lowest_mixture_of_other_formulas": [{"formula": "BeSnAs2", "space_group": "I-42d", "share_of_atoms": 0.5, "formation_energy_eV_per_atom": -0.255, "structure_is_from": "the Materials Project"}, {"formula": "CdSnAs2", "space_group": "I-42d", "share_of_atoms": 0.5, "formation_energy_eV_per_atom": -0.181, "structure_is_from": "the Materials Project"}], "energy_above_that_mixture_meV_per_atom": 22}, "notes_on_the_results": {"notes": ["With a gap as narrow as this crystal's, r²SCAN+rVV10 can put the wrong valley lowest, as it does in Ge.", "Through its 4 As, Be shares corners with 4 Cd and 8 Sn. Through its 4 As, Cd shares corners with 4 Be and 8 Sn. Through its 4 As, each Sn shares corners with 4 Be, 4 Cd and 4 Sn (Sn–As–Sn 104°).", "The formation energy is relative to hcp Be, hcp Cd, grey Sn and grey As.", "No moments survive from a start with parallel spins.", "The band gap is direct, at Γ.", "In r²SCAN+rVV10, a gap as narrow as this crystal's is often half the real one, or less."]}, "run_times": {"relaxation_and_ground_state": ["The learned potential PET-MAD, first guess at the structure, which DFT may not use (8 atoms): 10 s on 4 vCPUs (Intel Xeon).", "r²SCAN+rVV10 single point, 4 runs (8 atoms): from 9 s (75 k-points) to 16 s (4×4×4 k-mesh, spin-polarised) on 4 vCPUs (AMD EPYC), summing to 54 s.", "r²SCAN+rVV10 relaxation (8 atoms, 5×5×5 k-mesh, 5 steps): 9 s on 16 vCPUs (AMD EPYC).", "r²SCAN+rVV10 single point with band energies (8 atoms, 128 k-points, bands at 97 k-points): 9 s on 16 vCPUs (AMD EPYC).", "r²SCAN+rVV10 single point with band energies (8 atoms, 128 k-points, bands at 3 k-points): 12 s on 4 vCPUs (AMD EPYC).", "r²SCAN+rVV10+SOC single point with band energies, 2 runs (8 atoms, 75 k-points): 12 s (bands at 9 k-points) and 15 s (with a search for the band edges over many further k-points) on 16 vCPUs (AMD EPYC).", "Together these used 17 vCPU-minutes."]}}